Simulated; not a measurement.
{"formula": "Ba3MgU2O9", "space_group": "P-3m1", "property": "lattice thermal conductivity", "of": {"temperature_K": 300}, "method": {"name": "harmonic phonons by finite displacements in r²SCAN+U", "program": "Our DFT code for the forces and phonopy 4.13 for the interpolation, with our own scripts for the force constants and sums", "known_error": "In our tests of r²SCAN, 11 of 136 crystals with a measured structure had an imaginary mode, and in 7 crystals whose lowest mode was at 20i to 73i cm⁻¹, VASP's lay within 9 cm⁻¹ of it."}, "notes": ["The vibrations are calculated without spin–orbit coupling, which can shift them with such heavy atoms.", "The remaining notes are on the crystal's structure and ground state.", "The ground state's moments on uranium are the spins alone, without the orbital moments that spin–orbit coupling brings. The real moments on uranium, and their order, may be quite different, or they may vanish.", "In our tests on UO₂, CeO₂ and CeF₃, the gap in r²SCAN+U was about 1 to 3 eV too narrow (against the measured gaps in Chen and Kaltsoyannis, J. Phys. Chem. C 126, 11426, 2022; Lukens et al., Chemical Science, 2023; and Itoh et al., Journal of Luminescence, 2009).", "With spin–orbit coupling a gap in r²SCAN+U is usually too narrow, so it needn't be nearer the real one than the gap without.", "r²SCAN+U can choose the wrong magnetic order, or give one to a crystal that really has none."], "caution": "Some of these results are doubtful; see the notes after them.", "structure": {"cell": {"a": 6.034, "c": 7.456}, "sites": [["Ba", "1a", 0, 0, 0], ["Ba", "2d", "1/3", "2/3", 0.3485], ["Mg", "1b", 0, 0, 0.5], ["U", "2d", "1/3", "2/3", 0.8213], ["O", "3e", 0.5, 0, 0], ["O", "6i", 0.1665, 0.8335, 0.6649]], "relaxed_in": "r²SCAN+U (U = 1 eV on uranium)", "starting_structure": "a calculated one from the Alexandria database"}, "values": {"conductivity_W_per_m_K": null}, "ground_state": {"method": "r²SCAN+U", "program": "our DFT code", "energy_above_hull_meV_per_atom": 0, "magnetic_order": "antiferromagnetic"}, "notes_on_the_results": {"notes": ["No conductivity was calculated, since the Boltzmann equation needs every phonon to be real.", "There are imaginary modes at 2 of the 4 wavevectors that were calculated. The lowest calculated mode is 94i cm⁻¹ at A. It has 100% of its kinetic energy on O. O moves furthest. So the crystal would distort at 0 K, unless zero-point motion prevents it. Heat can make such a structure stable, which harmonic phonons can't show.", "The remaining notes are on the crystal's structure and ground state.", "One compound that might be among its lowest competing phases, Ba₁₇U₁₁O₄₂ (from the Materials Project, space group P-1, with 70 atoms in its primitive cell), went uncalculated, so the energy above the hull may be too low."]}, "run_times": {"this_property": ["Our DFT code, r²SCAN+U single point (15 atoms, 144 k-points, spin-polarised): 85 s on 4 vCPUs (Intel Xeon).", "Our DFT code, r²SCAN+U single point, 52 runs (spin-polarised): from 50 s (15 atoms, 144 k-points) to 8.1 min (30 atoms, 72 k-points) on 16 vCPUs, summing to 3.1 h.", "Our DFT code, PBEsol+U single point, 5 runs (15 atoms, spin-polarised): from 11 s (18 k-points, light settings) to 1.7 min (144 k-points) on 4 vCPUs (Intel Xeon), summing to 3.1 min.", "Our DFT code, PBEsol+U search for the lowest filling of the orbitals, 2 runs (15 atoms, 18 k-points, spin-polarised, light settings): 16 to 21 s each on 4 vCPUs (Intel Xeon).", "Our DFT code, PBEsol+U relaxation (15 atoms, 36 k-points, spin-polarised, 6 steps): 1.8 min on 4 vCPUs (Intel Xeon).", "Our DFT code, PBEsol+U single point with band energies (15 atoms, 144 k-points, bands at 39 k-points, spin-polarised): 44 s on 16 vCPUs (Intel Xeon).", "Our DFT code, PBEsol+U single point with band energies (15 atoms, 144 k-points, bands at 22 k-points, spin-polarised): 2.0 min on 4 vCPUs (Intel Xeon).", "Our DFT code, PBEsol+U DFPT permittivity and Born charges with their ground state (15 atoms, 36 k-points, 48-point k-mesh for the field's response in a reduced basis, spin-polarised): 2.0 min on 16 vCPUs (Intel Xeon).", "phonopy, phonon spectrum and thermal properties from given force constants (15 atoms): 10 s on 4 vCPUs (Intel Xeon).", "phonopy, phonon density of states from given force constants (15 atoms): 5 s on 4 vCPUs (Intel Xeon).", "Together these used 51 vCPU-hours."]}}